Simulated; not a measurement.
{"series": "On β-ZrF₄(100) with one added ZrF₄ unit, BL₃ hands one L to one Zr atom, and leaves with one of the surface's halogen atoms", "what_changes": "the ligand L", "about": "These values are gathered from the members' own records, and the series may have further members that aren't given here. A pair of members is compared in the methods that have both. The methods disagree on it if two put it in opposite orders, each by more than any stated margin, and it's otherwise too close to tell if one is within that margin. Signs are counted likewise. A percentage is null where the mean size is within the margin. Agreement between methods doesn't show that they're right.", "quantities": [{"quantity": "the barrier from the lowest earlier minimum on the surface to the saddle, in eV", "methods_and_checks": ["A model of a step in thermal atomic layer etching. Materials and reagents are varied systematically, so this pair needn't be a known or workable etch. A star marks what is bound to the surface. Each gas is the one written molecule, though some would condense or form dimers, as those of Al and Ga do strongly. Plane-wave PAW DFT on slabs in the DFT code, with no zero-point terms. A learned potential proposed the structures, r²SCAN+rVV10 converged them, and any other method is a single point on those. This sort missed our check against the temperatures at which chlorosilanes begin to exchange Cl for F on fluoride powders, which tests only an order. Over 14 cases, the path's highest point over the free reagent in r²SCAN+rVV10 put 16 of 22 like pairs (73%) in the measured order, where the mark was 75% and chance gives 50%. No other reagent or sort of surface was tested. Si(CH₃)₄, which doesn't react, lay above SiCl₄ on 5 of the 5 fluorides that have both values, where the mark was 5 of 6. No single step's measured barrier was found. RPBE has no dispersion term, so can put a state that dispersion binds, as it does a large adsorbed molecule, far too high. The methods' agreement is therefore also counted without it. A search with twice the effort and another seed led DFT to a highest saddle or a product over 0.1 eV lower in 8 of 28 repeated cases (by up to 1.19 eV), and to another sort of outcome in 3. On bare oxides alone, it found a lower one in 4 of 7. "], "members": [{"member": "CH₃", "note": "F* + B(CH₃)₃ → CH₃* + BF(CH₃)₂. B goes to a terminal F of the same Zr atom. In r²SCAN+rVV10 this path's own products lie 0.7 eV above the saddle. Its starting surface lies 0.1 eV above its lowest form. Its own record lists a doubt.", "r²SCAN+rVV10": 0.54, "HSE06-D3(BJ)": 0.59, "rev-vdW-DF2": 0.59, "RPBE": 0.76, "ωB97M-V": 0.54}, {"member": "Cl", "note": "F* + BCl₃ → Cl* + BFCl₂. B goes to a terminal F of the same Zr atom. Its starting surface lies 0.1 eV above its lowest form.", "r²SCAN+rVV10": 0.3, "HSE06-D3(BJ)": 0.22, "rev-vdW-DF2": 0.19, "RPBE": 0.15, "ωB97M-V": 0.33}], "agreement": {"margin": 0.03, "all methods but RPBE": {"on_each_member's_sign": {"agree": 2, "disagree": 0}, "on_each_pair's_order": {"agree": 1, "disagree": 0}}, "all methods": {"on_each_member's_sign": {"agree": 2, "disagree": 0}, "on_each_pair's_order": {"agree": 1, "disagree": 0}}, "HSE06-D3(BJ) against r²SCAN+rVV10": {"on_each_member's_sign": {"agree": 2, "disagree": 0}, "on_each_pair's_order": {"agree": 1, "disagree": 0}, "mean_difference": -0.015, "mean_absolute_difference_as_percent_of_the_mean_size": 15.5, "mean_absolute_difference_in_changes_between_members_as_percent_of_their_mean_size": 54.2}, "rev-vdW-DF2 against r²SCAN+rVV10": {"on_each_member's_sign": {"agree": 2, "disagree": 0}, "on_each_pair's_order": {"agree": 1, "disagree": 0}, "mean_difference": -0.03, "mean_absolute_difference_as_percent_of_the_mean_size": 19.0, "mean_absolute_difference_in_changes_between_members_as_percent_of_their_mean_size": 66.7}, "ωB97M-V against r²SCAN+rVV10": {"on_each_member's_sign": {"agree": 2, "disagree": 0}, "on_each_pair's_order": {"agree": 1, "disagree": 0}, "mean_difference": 0.015, "mean_absolute_difference_as_percent_of_the_mean_size": 3.6, "mean_absolute_difference_in_changes_between_members_as_percent_of_their_mean_size": 12.5}, "RPBE against r²SCAN+rVV10": {"on_each_member's_sign": {"agree": 2, "disagree": 0}, "on_each_pair's_order": {"agree": 1, "disagree": 0}, "mean_difference": 0.035, "mean_absolute_difference_as_percent_of_the_mean_size": 44.0, "mean_absolute_difference_in_changes_between_members_as_percent_of_their_mean_size": 154.2}}}, {"quantity": "the largest rise on the whole way from the reactants to the products, any desorption included, in eV", "methods_and_checks": ["A model of a step in thermal atomic layer etching. Materials and reagents are varied systematically, so this pair needn't be a known or workable etch. A star marks what is bound to the surface. Each gas is the one written molecule, though some would condense or form dimers, as those of Al and Ga do strongly. Plane-wave PAW DFT on slabs in the DFT code, with no zero-point terms. A learned potential proposed the structures, r²SCAN+rVV10 converged them, and any other method is a single point on those. This sort missed our check against the temperatures at which chlorosilanes begin to exchange Cl for F on fluoride powders, which tests only an order. Over 14 cases, the path's highest point over the free reagent in r²SCAN+rVV10 put 16 of 22 like pairs (73%) in the measured order, where the mark was 75% and chance gives 50%. No other reagent or sort of surface was tested. Si(CH₃)₄, which doesn't react, lay above SiCl₄ on 5 of the 5 fluorides that have both values, where the mark was 5 of 6. No single step's measured barrier was found. RPBE has no dispersion term, so can put a state that dispersion binds, as it does a large adsorbed molecule, far too high. The methods' agreement is therefore also counted without it. A search with twice the effort and another seed led DFT to a highest saddle or a product over 0.1 eV lower in 8 of 28 repeated cases (by up to 1.19 eV), and to another sort of outcome in 3. On bare oxides alone, it found a lower one in 4 of 7. "], "members": [{"member": "CH₃", "note": "F* + B(CH₃)₃ → CH₃* + BF(CH₃)₂. B goes to a terminal F of the same Zr atom. In r²SCAN+rVV10 this path's own products lie 0.7 eV above the saddle. Its starting surface lies 0.1 eV above its lowest form. Its own record lists a doubt.", "r²SCAN+rVV10": 1.19, "HSE06-D3(BJ)": 1.09, "rev-vdW-DF2": 1.08, "RPBE": 1.07, "ωB97M-V": 1.17}, {"member": "Cl", "note": "F* + BCl₃ → Cl* + BFCl₂. B goes to a terminal F of the same Zr atom. Its starting surface lies 0.1 eV above its lowest form. In r²SCAN+rVV10 it is the leaving molecule's desorption (with any later settling of the surface), after the exchange, from the most strongly bound state that was found, into which no path was calculated. Along the path alone it's 0.59 eV.", "r²SCAN+rVV10": 0.89, "HSE06-D3(BJ)": 0.74, "rev-vdW-DF2": 0.58, "RPBE": 0.7, "ωB97M-V": 0.84}], "agreement": {"margin": 0.03, "all methods but RPBE": {"on_each_member's_sign": {"agree": 2, "disagree": 0}, "on_each_pair's_order": {"agree": 1, "disagree": 0}}, "all methods": {"on_each_member's_sign": {"agree": 2, "disagree": 0}, "on_each_pair's_order": {"agree": 1, "disagree": 0}}, "HSE06-D3(BJ) against r²SCAN+rVV10": {"on_each_member's_sign": {"agree": 2, "disagree": 0}, "on_each_pair's_order": {"agree": 1, "disagree": 0}, "mean_difference": -0.125, "mean_absolute_difference_as_percent_of_the_mean_size": 12.0, "mean_absolute_difference_in_changes_between_members_as_percent_of_their_mean_size": 16.7}, "rev-vdW-DF2 against r²SCAN+rVV10": {"on_each_member's_sign": {"agree": 2, "disagree": 0}, "on_each_pair's_order": {"agree": 1, "disagree": 0}, "mean_difference": -0.21, "mean_absolute_difference_as_percent_of_the_mean_size": 20.2, "mean_absolute_difference_in_changes_between_members_as_percent_of_their_mean_size": 66.7}, "ωB97M-V against r²SCAN+rVV10": {"on_each_member's_sign": {"agree": 2, "disagree": 0}, "on_each_pair's_order": {"agree": 1, "disagree": 0}, "mean_difference": -0.035, "mean_absolute_difference_as_percent_of_the_mean_size": 3.4, "mean_absolute_difference_in_changes_between_members_as_percent_of_their_mean_size": 10.0}, "RPBE against r²SCAN+rVV10": {"on_each_member's_sign": {"agree": 2, "disagree": 0}, "on_each_pair's_order": {"agree": 1, "disagree": 0}, "mean_difference": -0.155, "mean_absolute_difference_as_percent_of_the_mean_size": 14.9, "mean_absolute_difference_in_changes_between_members_as_percent_of_their_mean_size": 23.3}}}, {"quantity": "the saddle's energy from the gas, in eV", "methods_and_checks": ["A model of a step in thermal atomic layer etching. Materials and reagents are varied systematically, so this pair needn't be a known or workable etch. A star marks what is bound to the surface. Each gas is the one written molecule, though some would condense or form dimers, as those of Al and Ga do strongly. Plane-wave PAW DFT on slabs in the DFT code, with no zero-point terms. A learned potential proposed the structures, r²SCAN+rVV10 converged them, and any other method is a single point on those. This sort missed our check against the temperatures at which chlorosilanes begin to exchange Cl for F on fluoride powders, which tests only an order. Over 14 cases, the path's highest point over the free reagent in r²SCAN+rVV10 put 16 of 22 like pairs (73%) in the measured order, where the mark was 75% and chance gives 50%. No other reagent or sort of surface was tested. Si(CH₃)₄, which doesn't react, lay above SiCl₄ on 5 of the 5 fluorides that have both values, where the mark was 5 of 6. No single step's measured barrier was found. RPBE has no dispersion term, so can put a state that dispersion binds, as it does a large adsorbed molecule, far too high. The methods' agreement is therefore also counted without it. A search with twice the effort and another seed led DFT to a highest saddle or a product over 0.1 eV lower in 8 of 28 repeated cases (by up to 1.19 eV), and to another sort of outcome in 3. On bare oxides alone, it found a lower one in 4 of 7. "], "members": [{"member": "CH₃", "note": "F* + B(CH₃)₃ → CH₃* + BF(CH₃)₂. B goes to a terminal F of the same Zr atom. In r²SCAN+rVV10 this path's own products lie 0.7 eV above the saddle. Its starting surface lies 0.1 eV above its lowest form. Its own record lists a doubt.", "r²SCAN+rVV10": 0.19, "HSE06-D3(BJ)": 0.28, "rev-vdW-DF2": 0.38, "RPBE": 1.07, "ωB97M-V": 0.23}, {"member": "Cl", "note": "F* + BCl₃ → Cl* + BFCl₂. B goes to a terminal F of the same Zr atom. Its starting surface lies 0.1 eV above its lowest form.", "r²SCAN+rVV10": -0.36, "HSE06-D3(BJ)": -0.34, "rev-vdW-DF2": -0.18, "RPBE": 0.52, "ωB97M-V": -0.34}], "agreement": {"margin": 0.03, "all methods but RPBE": {"on_each_member's_sign": {"agree": 2, "disagree": 0}, "on_each_pair's_order": {"agree": 1, "disagree": 0}}, "all methods": {"on_each_member's_sign": {"agree": 1, "disagree": 1}, "on_each_pair's_order": {"agree": 1, "disagree": 0}}, "HSE06-D3(BJ) against r²SCAN+rVV10": {"on_each_member's_sign": {"agree": 2, "disagree": 0}, "on_each_pair's_order": {"agree": 1, "disagree": 0}, "mean_difference": 0.055, "mean_absolute_difference_as_percent_of_the_mean_size": 20.0, "mean_absolute_difference_in_changes_between_members_as_percent_of_their_mean_size": 12.7}, "rev-vdW-DF2 against r²SCAN+rVV10": {"on_each_member's_sign": {"agree": 2, "disagree": 0}, "on_each_pair's_order": {"agree": 1, "disagree": 0}, "mean_difference": 0.185, "mean_absolute_difference_as_percent_of_the_mean_size": 67.3, "mean_absolute_difference_in_changes_between_members_as_percent_of_their_mean_size": 1.8}, "ωB97M-V against r²SCAN+rVV10": {"on_each_member's_sign": {"agree": 2, "disagree": 0}, "on_each_pair's_order": {"agree": 1, "disagree": 0}, "mean_difference": 0.03, "mean_absolute_difference_as_percent_of_the_mean_size": 10.9, "mean_absolute_difference_in_changes_between_members_as_percent_of_their_mean_size": 3.6}, "RPBE against r²SCAN+rVV10": {"on_each_member's_sign": {"agree": 1, "disagree": 1}, "on_each_pair's_order": {"agree": 1, "disagree": 0}, "mean_difference": 0.88, "mean_absolute_difference_as_percent_of_the_mean_size": 320.0, "mean_absolute_difference_in_changes_between_members_as_percent_of_their_mean_size": 0.0}}}, {"quantity": "the adsorption energy, in eV", "methods_and_checks": ["A model of a step in thermal atomic layer etching. Materials and reagents are varied systematically, so this pair needn't be a known or workable etch. A star marks what is bound to the surface. Each gas is the one written molecule, though some would condense or form dimers, as those of Al and Ga do strongly. Plane-wave PAW DFT on slabs in the DFT code, with no zero-point terms. A learned potential proposed the structures, r²SCAN+rVV10 converged them, and any other method is a single point on those. This sort missed our check against the temperatures at which chlorosilanes begin to exchange Cl for F on fluoride powders, which tests only an order. Over 14 cases, the path's highest point over the free reagent in r²SCAN+rVV10 put 16 of 22 like pairs (73%) in the measured order, where the mark was 75% and chance gives 50%. No other reagent or sort of surface was tested. Si(CH₃)₄, which doesn't react, lay above SiCl₄ on 5 of the 5 fluorides that have both values, where the mark was 5 of 6. No single step's measured barrier was found. RPBE has no dispersion term, so can put a state that dispersion binds, as it does a large adsorbed molecule, far too high. The methods' agreement is therefore also counted without it. A search with twice the effort and another seed led DFT to a highest saddle or a product over 0.1 eV lower in 8 of 28 repeated cases (by up to 1.19 eV), and to another sort of outcome in 3. On bare oxides alone, it found a lower one in 4 of 7. "], "members": [{"member": "CH₃", "note": "F* + B(CH₃)₃ → CH₃* + BF(CH₃)₂. Its starting surface lies 0.1 eV above its lowest form. Its own record lists a doubt.", "r²SCAN+rVV10": -0.34, "HSE06-D3(BJ)": -0.31, "rev-vdW-DF2": -0.2, "RPBE": 0.31, "ωB97M-V": -0.31}, {"member": "Cl", "note": "F* + BCl₃ → Cl* + BFCl₂. The gas is bound as an adduct, by its B to the surface's F. Its starting surface lies 0.1 eV above its lowest form.", "r²SCAN+rVV10": -0.92, "HSE06-D3(BJ)": -0.82, "rev-vdW-DF2": -0.57, "RPBE": 0.7, "ωB97M-V": -0.9}], "agreement": {"margin": 0.03, "all methods but RPBE": {"on_each_member's_sign": {"agree": 2, "disagree": 0}, "on_each_pair's_order": {"agree": 1, "disagree": 0}}, "all methods": {"on_each_member's_sign": {"agree": 0, "disagree": 2}, "on_each_pair's_order": {"agree": 0, "disagree": 1}}, "HSE06-D3(BJ) against r²SCAN+rVV10": {"on_each_member's_sign": {"agree": 2, "disagree": 0}, "on_each_pair's_order": {"agree": 1, "disagree": 0}, "mean_difference": 0.065, "mean_absolute_difference_as_percent_of_the_mean_size": 10.3, "mean_absolute_difference_in_changes_between_members_as_percent_of_their_mean_size": 12.1}, "rev-vdW-DF2 against r²SCAN+rVV10": {"on_each_member's_sign": {"agree": 2, "disagree": 0}, "on_each_pair's_order": {"agree": 1, "disagree": 0}, "mean_difference": 0.245, "mean_absolute_difference_as_percent_of_the_mean_size": 38.9, "mean_absolute_difference_in_changes_between_members_as_percent_of_their_mean_size": 36.2}, "ωB97M-V against r²SCAN+rVV10": {"on_each_member's_sign": {"agree": 2, "disagree": 0}, "on_each_pair's_order": {"agree": 1, "disagree": 0}, "mean_difference": 0.025, "mean_absolute_difference_as_percent_of_the_mean_size": 4.0, "mean_absolute_difference_in_changes_between_members_as_percent_of_their_mean_size": 1.7}, "RPBE against r²SCAN+rVV10": {"on_each_member's_sign": {"agree": 0, "disagree": 2}, "on_each_pair's_order": {"agree": 0, "disagree": 1}, "mean_difference": 1.14, "mean_absolute_difference_as_percent_of_the_mean_size": 180.2, "mean_absolute_difference_in_changes_between_members_as_percent_of_their_mean_size": 167.2}}}, {"quantity": "the reaction energy, in eV", "methods_and_checks": ["A model of a step in thermal atomic layer etching. Materials and reagents are varied systematically, so this pair needn't be a known or workable etch. A star marks what is bound to the surface. Each gas is the one written molecule, though some would condense or form dimers, as those of Al and Ga do strongly. Plane-wave PAW DFT on slabs in the DFT code, with no zero-point terms. A learned potential proposed the structures, r²SCAN+rVV10 converged them, and any other method is a single point on those. This sort missed our check against the temperatures at which chlorosilanes begin to exchange Cl for F on fluoride powders, which tests only an order. Over 14 cases, the path's highest point over the free reagent in r²SCAN+rVV10 put 16 of 22 like pairs (73%) in the measured order, where the mark was 75% and chance gives 50%. No other reagent or sort of surface was tested. Si(CH₃)₄, which doesn't react, lay above SiCl₄ on 5 of the 5 fluorides that have both values, where the mark was 5 of 6. No single step's measured barrier was found. RPBE has no dispersion term, so can put a state that dispersion binds, as it does a large adsorbed molecule, far too high. The methods' agreement is therefore also counted without it. A search with twice the effort and another seed led DFT to a highest saddle or a product over 0.1 eV lower in 8 of 28 repeated cases (by up to 1.19 eV), and to another sort of outcome in 3. On bare oxides alone, it found a lower one in 4 of 7. "], "members": [{"member": "CH₃", "note": "F* + B(CH₃)₃ → CH₃* + BF(CH₃)₂. The surfaces before and after are each in the lowest form that was found with the ligand on that atom, and not the path's own. Any moves count from a rebuilt surface, 0.06 eV below the prepared one in r²SCAN+rVV10, in which the Zr atom has 6 F as neighbours. r²SCAN+rVV10 chose those forms, and in rev-vdW-DF2, RPBE and HSE06-D3(BJ) the path's own starting surface is lower. Its own record lists a doubt.", "r²SCAN+rVV10": 0.83, "rev-vdW-DF2": 0.66, "RPBE": 0.16, "HSE06-D3(BJ)": 0.6, "ωB97M-V": 0.85}, {"member": "Cl", "note": "F* + BCl₃ → Cl* + BFCl₂. The surfaces before and after are each in the lowest form that was found with the ligand on that atom, and not the path's own. Any moves count from a rebuilt surface, 0.06 eV below the prepared one in r²SCAN+rVV10, in which the Zr atom has 6 F as neighbours. r²SCAN+rVV10 chose those forms, and in rev-vdW-DF2, RPBE and HSE06-D3(BJ) the path's own starting surface is lower, and in rev-vdW-DF2, RPBE and HSE06-D3(BJ) the path's own product is lower.", "r²SCAN+rVV10": -0.35, "rev-vdW-DF2": -0.28, "RPBE": -0.21, "HSE06-D3(BJ)": -0.36, "ωB97M-V": -0.33}], "agreement": {"margin": 0.03, "all methods but RPBE": {"on_each_member's_sign": {"agree": 2, "disagree": 0}, "on_each_pair's_order": {"agree": 1, "disagree": 0}}, "all methods": {"on_each_member's_sign": {"agree": 2, "disagree": 0}, "on_each_pair's_order": {"agree": 1, "disagree": 0}}, "rev-vdW-DF2 against r²SCAN+rVV10": {"on_each_member's_sign": {"agree": 2, "disagree": 0}, "on_each_pair's_order": {"agree": 1, "disagree": 0}, "mean_difference": -0.05, "mean_absolute_difference_as_percent_of_the_mean_size": 20.3, "mean_absolute_difference_in_changes_between_members_as_percent_of_their_mean_size": 20.3}, "HSE06-D3(BJ) against r²SCAN+rVV10": {"on_each_member's_sign": {"agree": 2, "disagree": 0}, "on_each_pair's_order": {"agree": 1, "disagree": 0}, "mean_difference": -0.12, "mean_absolute_difference_as_percent_of_the_mean_size": 20.3, "mean_absolute_difference_in_changes_between_members_as_percent_of_their_mean_size": 18.6}, "ωB97M-V against r²SCAN+rVV10": {"on_each_member's_sign": {"agree": 2, "disagree": 0}, "on_each_pair's_order": {"agree": 1, "disagree": 0}, "mean_difference": 0.02, "mean_absolute_difference_as_percent_of_the_mean_size": 3.4, "mean_absolute_difference_in_changes_between_members_as_percent_of_their_mean_size": 0.0}, "RPBE against r²SCAN+rVV10": {"on_each_member's_sign": {"agree": 2, "disagree": 0}, "on_each_pair's_order": {"agree": 1, "disagree": 0}, "mean_difference": -0.265, "mean_absolute_difference_as_percent_of_the_mean_size": 68.6, "mean_absolute_difference_in_changes_between_members_as_percent_of_their_mean_size": 68.6}}}]}